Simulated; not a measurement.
{"formula": "Na6Si3OS8", "space_group": "P2_1/c", "property": "the gap, split-off energies, and Rashba and valley splittings of an insulator", "method": {"name": "a study of the band edges with spin–orbit coupling, starting from the crystal as relaxed in r²SCAN", "program": "dft", "settings": {"functional": "r2SCAN"}, "run_in": "r²SCAN with spin–orbit coupling", "as_run": ["The DFT code calculated the crystal again in r²SCAN with spin–orbit coupling, self-consistently and with no atom moved."], "in_general": "The DFT code finds the band edges self-consistently with spin–orbit coupling, on the ground state's structure. A Rashba or other linear coefficient is half the slope at which the spins' branches part, from where time reversal joins them. In r²SCAN, split-off energies lie typically 5% under the measurements in Carrier and Wei (arXiv:cond-mat/0403409). One giant Rashba splitting matches Sakano's photoemission (arXiv:1205.3005). The gaps are too narrow. The DFT code gives the levels and spins. Our own scripts take their differences and slopes, and take the crystal field out of a split-off energy by Hopfield's model."}, "notes": ["The DFT code calculated the crystal again in r²SCAN with spin–orbit coupling, self-consistently and with no atom moved.", "The crystal has an inversion, which with time reversal keeps every level twofold, so no band's spins are split."], "structure": {"cell": {"a": 6.798, "b": 14.33, "c": 17.489, "beta": 112.23}, "sites": [["Na", "4e", 0.0105, 0.0744, 0.0888], ["Na", "4e", 0.0712, 0.6521, 0.8626], ["Na", "4e", 0.1024, 0.1861, 0.3256], ["Na", "4e", 0.2739, 0.0622, 0.5277], ["Na", "4e", 0.3485, 0.5011, 0.2919], ["Na", "4e", 0.4592, 0.1726, 0.9869], ["Si", "4e", 0.1911, 0.6462, 0.6509], ["Si", "4e", 0.3043, 0.643, 0.1246], ["Si", "4e", 0.4884, 0.2321, 0.1754], ["O", "4e", 0.1874, 0.7417, 0.1295], ["S", "4e", 0.0869, 0.5381, 0.1229], ["S", "4e", 0.1026, 0.1164, 0.843], ["S", "4e", 0.2092, 0.2464, 0.072], ["S", "4e", 0.2464, 0.6757, 0.3417], ["S", "4e", 0.2863, 0.5622, 0.574], ["S", "4e", 0.4116, 0.141, 0.2603], ["S", "4e", 0.4179, 0.6357, 0.0301], ["S", "4e", 0.4365, 0.6289, 0.775]], "relaxed_in": "r²SCAN", "starting_structure": "a measured one from the Crystallography Open Database"}, "values": {"band_gap_with_spin–orbit_coupling_in_r²SCAN_in_eV": 4.09, "split-off_energy_of_the_valence_edge_in_r²SCAN_in_eV": null, "spin_splitting_at_the_valence_edge_in_r²SCAN_in_meV": 0, "linear_coefficient_of_the_valence_edge's_spin_splitting_in_r²SCAN_in_eV_Å": 0, "share_of_Rashba's_pattern_in_the_valence_edge's_spins_in_r²SCAN_in_%": 0, "share_of_the_valence_edge's_spins_on_one_axis_in_r²SCAN_in_%": null, "overall_share_of_the_valence_edge's_spins_on_one_axis_in_r²SCAN_in_%": null, "split-off_energy_of_the_conduction_edge_in_r²SCAN_in_eV": null, "spin_splitting_at_the_conduction_edge_in_r²SCAN_in_meV": 0, "linear_coefficient_of_the_conduction_edge's_spin_splitting_in_r²SCAN_in_eV_Å": 0, "share_of_Rashba's_pattern_in_the_conduction_edge's_spins_in_r²SCAN_in_%": 0, "share_of_the_conduction_edge's_spins_on_one_axis_in_r²SCAN_in_%": null, "overall_share_of_the_conduction_edge's_spins_on_one_axis_in_r²SCAN_in_%": null, "valley_splitting_of_the_valence_edge_in_r²SCAN_in_meV": 0}, "notes_on_the_results": {"notes": ["Band gap with the coupling: 4.09 eV, indirect, from the zone-boundary point k = (0.5, 0, 0) to Γ, against 4.09 eV without it. At the valence edge's k-point the direct gap is only 78 meV wider. Here k is in the reciprocal axes of the conventional cell.", "Without the coupling, neither edge is a threefold level that lies clear of the other bands, so no split-off energy is given."]}, "run_times": {"this_calculation": ["r²SCAN+SOC single point with band energies (72 atoms, 8 k-points, with a search for the band edges over many further k-points): 2.2 min on 16 vCPUs (Intel Xeon)."]}}